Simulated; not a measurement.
{"formula": "TiIr3", "space_group": "Pm-3m", "property": "electron–phonon coupling and superconductivity", "method": {"name": "Harmonic phonons and their coupling to the electrons by linear response in PBEsol, with spin–orbit coupling, and then the isotropic Eliashberg equations, with an assumed μ* of 0.13, the conventional value (arXiv:cond-mat/9604124), which we take at the phonons' root mean square energy", "program": "dft", "known_error": "In our tests on 11 heavy superconductors it gave 0.4 to 3.4 times the measured transition temperatures, and typically 0.8 times."}, "notes": ["The mesh of phonons stands for a supercell 13 Å wide. The electrons' smearing of 0.4 eV, with which the phonons were calculated, can hide a weak charge-density wave. For the sums over the Fermi surface, the phonons and their coupling were interpolated onto a much denser mesh.", "A transition temperature of zero means that none was found down to 0.1 K.", "Our own script gets the gap at 0 K, which is Δ and not 2Δ, from the isotropic transition by Mitrović's fit, the coherence length from that gap, and the penetration depth from λ and the plasma energy, as means over directions for a crystal without defects.", "It's in PBEsol since the DFT code's linear response in r²SCAN doesn't take spin–orbit coupling."], "caution": "Some of these results are doubtful; see the notes after them.", "values": {"electron_phonon_coupling_lambda": 0.38, "lambda_by_the_element_that_moves": {"Ti": 0.06, "Ir": 0.32}, "three_lowest_branches_share_of_lambda_percent": 25, "most_strongly_coupled_share_of_the_zone_that_gives_half_of_lambda_percent": 35, "superconducting_temperature_K": 0.2, "superconducting_temperature_at_other_mu_star_K": {"0.10": 0.56, "0.16": 0}, "superconducting_temperature_anisotropic_K": 0.25, "superconducting_temperature_by_mcmillans_formula_K": 0.23, "superconducting_temperature_by_allen_and_dynes_formula_K": 0.23, "superconducting_gap_meV": 0.031, "london_penetration_depth_nm": 41, "coherence_length_nm": 2500, "sommerfeld_coefficient_with_phonon_enhancement_mJ_per_K2_per_mol_of_formula_units": 9.0, "states_of_both_spins_at_fermi_level_per_eV_per_atom": 0.69, "plasma_energy_eV": 5.6, "root_mean_square_fermi_speed_1e6_m_per_s": 0.5, "coupling_weighted_logarithmic_mean_phonon_energy_meV": 18, "coupling_weighted_root_mean_square_phonon_energy_meV": 20, "lambda_times_mean_square_phonon_energy_meV2": 150, "phonon_energy_below_which_half_of_lambda_lies_meV": 19, "highest_phonon_energy_meV": 35}, "structure": {"cell": {"a": 3.851}, "sites": [["Ti", "1a", 0, 0, 0], ["Ir", "3c", 0, 0.5, 0.5]], "relaxed_in": "r²SCAN", "starting_structure": "a measured one from the Crystallography Open Database"}, "ground_state": {"method": "r²SCAN", "program": "dft", "energy_above_hull_meV_per_atom": 0, "magnetic_order": "none"}, "notes_on_the_results": {"notes": ["The values aren't for the structure given, but for the one to which it relaxes again in PBEsol without spin–orbit coupling, where its volume is 1.4% smaller.", "The anisotropic transition temperature is from equations that let the gap vary over the Fermi surface, and follow the density of states away from the Fermi level. At a quarter of that temperature, the middle 90% of the states at the Fermi level have gaps of 0.031 to 0.048 meV, a spread of 45% of their mean. With a transition under 1 K, that spread is unsure, and isn't among the values.", "With an eighth of the points on the mesh for the Fermi surface, λ comes out within 1%, and the transition within 0.1 K. The full mesh's density of states is within 3% of the converged one. The phonons' own mesh wasn't refined.", "The remaining notes are on the crystal's structure and ground state.", "Learned potentials relaxed some other structures of this formula and put them higher, and DFT didn't calculate them, so one may still be lower."]}, "run_times": {"this_property": ["PBEsol single point (4 atoms, 256 k-points): 2 s on 4 vCPUs (AMD EPYC 9R45).", "PBEsol relaxation, 2 runs (4 atoms): 4 s (686 k-points, 5 steps) and 7 s (3,456 k-points, 4 steps) on 4 vCPUs (AMD EPYC 9R45).", "PBEsol+SOC DFPT electron–phonon coupling with its ground state, Boltzmann resistivity and Eliashberg equations (4 atoms, 864 k-points, 32-point q-mesh, 16,384-point fine k- and q-mesh): 16 min on 60 vCPUs (AMD EPYC).", "Together these used 16 vCPU-hours."]}}